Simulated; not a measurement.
{"formula": "MnIn2I4", "space_group": "P2_1/m", "property": "Bader charges", "method": {"name": "r²SCAN+U+rVV10 (U = 1.7 eV on Mn), with Bader's analysis of the density", "program": "our DFT code", "known_error": "In our tests on over 100 crystals, our DFT code's and VASP's mean charges of an element differed by 0.01 e in the median, and by about 0.3 e at most, in perchlorates, where our DFT code's match a calculation with all the electrons."}, "notes": ["A Bader charge is not an oxidation state: in a salt it's usually smaller, and in an alloy it also counts how the atoms share the space.", "Our own script averages the atoms' charges, and gives any maximum of the density on a bond between two like atoms of a non-metal or metalloid to those atoms.", "The values leave out spin–orbit coupling.", "The remaining notes are on the crystal's structure and ground state.", "In our tests on five chlorides and bromides, the gap in r²SCAN with a U was up to 1.5 eV too narrow.", "With spin–orbit coupling a gap in r²SCAN+U+rVV10 is usually too narrow, so it needn't be nearer the real one than the gap without.", "r²SCAN+U+rVV10 can choose the wrong magnetic order, or give one to a crystal that really has none."], "values": {"mean_charges_e": {"Mn": 1.14, "In": 0.67, "I": -0.62}, "mean_basin_volumes_Å3": {"Mn": 15.8, "In": 32.0, "I": 48.8}}, "structure": {"cell": {"a": 7.759, "b": 7.964, "c": 9.341, "beta": 107.54}, "sites": [["Mn", "2e", 0.2265, 0.25, 0.3042], ["In", "2e", 0.7668, 0.25, 0.9401], ["In", "2e", 0.7679, 0.25, 0.4419], ["I", "2e", 0.4179, 0.25, 0.5977], ["I", "2e", 0.4273, 0.25, 0.1138], ["I", "4f", 0.0143, 0.0077, 0.7617]], "relaxed_in": "r²SCAN+U+rVV10 (U = 1.7 eV on Mn)", "starting_structure": "a calculated one from the Alexandria database"}, "ground_state": {"method": "r²SCAN+U+rVV10", "program": "our DFT code", "energy_above_hull_meV_per_atom": 55, "magnetic_order": "antiferromagnetic"}, "run_times": {"this_property": ["Our DFT code, r²SCAN+U+rVV10 single point with Bader charges (14 atoms, 72 k-points, spin-polarised): 2.2 min on 16 vCPUs (Intel Xeon)."]}}